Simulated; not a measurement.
{"subject": "Diffusion of one Pt adatom on Pt(111) under 1.5% of biaxial tension", "series": ["Adatoms on Pt(111) under 1.5% of biaxial tension, in which the adatom changes", "Pt adatoms on Pt(111), under strain, in which the biaxial strain changes"], "substrate": "The cell has Pt₆₄ and one adatom, in 11.25 × 11.25 Å at 60°, and is 22.3 Å high. It was cut from the fcc crystal (a = 3.918 Å in PBEsol), with close-packed rows along x, and its lowest 32 atoms are held. The clean slab was relaxed in each semilocal method, also from one random shake, which found nothing lower by over 0.02 eV. No other reconstruction was tried, whatever the real face does.", "method": {"PBEsol": "Plane-wave PAW in the DFT code, with a cutoff of 420 eV (the middle of a smooth one), 3 × 3 k-points centred on Γ, Gaussian smearing of 0.15 eV extrapolated to zero, and a dipole correction. Sites and saddles were run without spin, unless a test of each found a lower magnetic state. Each site and saddle is converged to 0.03 eV/Å on DFT's own forces, and each saddle's DFT curvature along its path is negative or nearly zero, unless a doubt says otherwise. Forces had an SCF tolerance of 1e-6 eV an atom, which is looser than the default. Each energy had the default, and the program's search for lower electronic states. In a magnetic slab that search keeps the order of the slab's moments.", "r²SCAN+rVV10": "Converged in the same way at its own lattice constant (+0.2%), with a cutoff of 570 eV. Its points began at PBEsol's, and it had no search of its own for other sites or paths.", "RPBE": "Converged in the same way at its own lattice constant (+1.9%), with a cutoff of 420 eV. Its points began at PBEsol's, and it had no search of its own for other sites or paths.", "search": "The learned potential PET-MAD-S v1.6.0 and then PET-OMAD-S v1.0.0, corrected to this case's 12 PBEsol points, proposed the structures. From 6 unlike places it found 2 sites and traced 2 paths between sites, and 4 exchanges with one surface atom, of which DFT followed the lowest if it came within about 0.6 eV of the hops. Every energy here is DFT's, but which sites a saddle joins, and the stability of each point in other directions, rest on that corrected potential.", "left_out": "The energies have no zero-point or thermal part, and no spin–orbit coupling. The cell is neutral, and the surface has no defects but those named."}, "known_errors": ["No measurement on a strained, capped, alloyed or partly covered metal was compared. Against 87 measured barriers on flat faces, mostly of metals, r²SCAN+rVV10's median error is 26% (0.08 eV), more often too high than too low, which misses our mark of 20%. Between cases that share an adatom or a substrate and differ by over 0.1 eV, it has the right order in 169 of 186 pairs, with a mean error of 47% of the mean difference. The measurements have errors too, and those of different laboratories sometimes differ severalfold. On the 67 that all three have, the median errors are 25% in r²SCAN+rVV10, 26% in PBEsol and 19% in RPBE.", "Against 26 measured adsorption energies of metal atoms, nearly all on metals, r²SCAN+rVV10's median error is 26% (0.53 eV; always guessing the measured median gives 15%), and it binds too strongly in 21. That misses our mark of 10%.", "A harder search from other starts, begun on another potential, was made for 24 random cases of this sort. It changed none of 31 barriers by over 0.03 eV, and 2 more had a value in only one of the searches. Rearranged structures are only met by chance, and it met one over 0.1 eV below the usual search's lowest in 1 of those cases. In one its lowest site was 1.6 eV (20%) higher.", "In 15 random cases on flat metals, two more layers with a finer k-mesh and more vacuum changed barriers by a mean of 0.01 eV (2% of their mean size) and at most 0.03 eV, and adsorption energies by a mean of 0.04 eV (1% or less of their mean size) and at most 0.14 eV. In 1 case the larger cell gave no barrier. In one more the two cells' lowest sites were unlike structures, 2.8 eV apart.", "In 11 random cases on flat metals, a wider cell changed barriers by a mean of 0.01 eV (3% of their mean size) and at most 0.07 eV, and adsorption energies by a mean of 0.04 eV (1% of their mean size) and at most 0.11 eV. In one more the two cells' lowest sites were unlike structures, 1.1 eV apart."], "meanings": "An adsorption energy is from the clean slab and the free atom, and is negative where the atom binds. A barrier for hopping is the highest saddle on the lowest route that was found from the adatom's lowest site to a copy of it, less that site's energy. A structure counts as rearranged, and not as a site, if an atom of the slab has left its place, or if the adatom lies over 2 Å below where it would touch the slab from above (by covalent radii).", "doubts": ["Some of these results are doubtful; see the notes after them."], "energies_eV": {"barrier for hopping, in the easiest direction": {"PBEsol": 0.359, "r²SCAN+rVV10": 0.422, "RPBE": 0.351}, "adsorption energy": {"PBEsol": -5.162, "r²SCAN+rVV10": -4.975, "RPBE": -4.038}}, "agreement_between_methods": ["The barrier for hopping spans 0.071 eV among these 3 methods, or 19% of their mean size.", "The adsorption energy spans 1.124 eV among these 3 methods, or 24% of their mean size.", "They agree on the sign of each energy that more than one of them gives."], "rates_per_second": {"about": "At 25, 100, 250 and 400 °C, for crossing one copy of that saddle from the site that its barrier counts from, by transition-state theory with no tunnelling or recrossing. Every method takes PBEsol's prefactors, which treat the adatom alone, on a held slab, as a quantum harmonic oscillator. The prefactors haven't been checked against measurements, and an error of 0.1 eV in a barrier changes a rate 49-fold at 25 °C and 5.6-fold at 400 °C.", "hopping, in the easiest direction": {"prefactor": "2.3e12, 2.3e12, 2.3e12, 2.3e12 (from vibrations of 2.8, 2.8 and 4.1 THz at the site, and 3.3 and 4.2 THz across the saddle)", "PBEsol": "2.0e6, 3.3e7, 8.0e8, 4.7e9", "r²SCAN+rVV10": "1.7e5, 4.6e6, 2.0e8, 1.6e9", "RPBE": "2.7e6, 4.2e7, 9.6e8, 5.4e9", "fastest_over_slowest": "16, 9.1, 4.8, 3.4"}}, "routes_in_PBEsol": {"barrier for hopping, in the easiest direction": "Routes of this height span the whole plane. On the corrected potential one of them has 2 moves, of 1.6 and 1.6 Å, and advances by (2.8, 0.0) Å."}, "sites_and_saddles_in_PBEsol": {"lowest site": {"place": "an fcc hollow (above no atom of the second layer)", "nearest_neighbours_A": "3 Pt at 2.52", "height_over_the_clean_slab's_outermost_atom_A": 1.77, "most_displaced_atom_of_the_slab": "Pt, by 0.21 Å", "adatom's_Bader_charge_e": -0.05, "adatom's_Hirshfeld_moment_muB": 0.0, "change_in_the_work_function_eV": -0.34, "atoms_around_the_adatom_A": "Pt 0.00 0.00 0.00; Pt 0.00 1.83 -1.73; Pt -1.58 -0.91 -1.73; Pt 1.58 -0.91 -1.73; Pt -2.82 1.63 -1.77; Pt 0.00 -3.25 -1.77; Pt 2.82 1.63 -1.77"}, "saddle of the hop": {"energy_over_the_lowest_site_eV": 0.359, "place": "a bridge", "nearest_neighbours_A": "2 Pt at 2.48, 1 Pt at 2.82", "height_over_the_clean_slab's_outermost_atom_A": 1.82, "most_displaced_atom_of_the_slab": "Pt, by 0.24 Å", "adatom's_Bader_charge_e": -0.04, "adatom's_Hirshfeld_moment_muB": 0.0, "change_in_the_work_function_eV": -0.33, "adatom's_rough_share_of_the_motion_along_the_path": 0.9, "atoms_around_the_adatom_A": "Pt 0.00 0.00 0.00; Pt 1.64 0.14 -1.85; Pt -1.64 0.13 -1.85; Pt 0.00 -2.24 -1.71; Pt 0.00 2.52 -1.76; Pt 0.00 -0.65 -3.98; Pt 2.85 -2.33 -1.82; Pt -2.85 -2.33 -1.82"}, "other site 1": {"energy_over_the_lowest_site_eV": 0.262, "place": "an hcp hollow (above an atom of the second layer)", "nearest_neighbours_A": "3 Pt at 2.54", "height_over_the_clean_slab's_outermost_atom_A": 1.85, "most_displaced_atom_of_the_slab": "Pt, by 0.14 Å", "adatom's_Bader_charge_e": -0.03, "adatom's_Hirshfeld_moment_muB": 0.0, "change_in_the_work_function_eV": -0.36, "atoms_around_the_adatom_A": "Pt 0.00 0.00 0.00; Pt 0.00 -1.76 -1.83; Pt -1.53 0.88 -1.83; Pt 1.53 0.88 -1.83; Pt 2.82 -1.63 -1.85; Pt -2.82 -1.63 -1.85; Pt 0.00 3.26 -1.85; Pt 0.00 0.00 -4.00"}}, "clean_surface": {"work_function_eV": {"PBEsol": 5.78, "r²SCAN+rVV10": 5.76, "RPBE": 5.51}, "top_layer's_d_band_centre_from_the_Fermi_level_eV": {"PBEsol": {"Pt": -2.26}}, "largest_Hirshfeld_moment_of_an_atom_muB": {"PBEsol": 0.0, "r²SCAN+rVV10": 0.37, "RPBE": 0.0}}, "free_atom": {"moment_muB": {"PBEsol": 2.0, "r²SCAN+rVV10": 2.0, "RPBE": 2.0}, "has_fractional_occupations_in": ["PBEsol"]}, "notes_on_the_results": {"doubts": ["For the clean slab, the program warned in RPBE that it couldn't rule out a lower magnetic state.", "The clean slab is magnetic in r²SCAN+rVV10 (up to 0.37 μB on an atom), but not in PBEsol and RPBE. That magnetism may be an error of the functional, which its values then carry."]}, "run_times": ["r²SCAN+rVV10 relaxation of a bulk metal in the DFT code (1 atoms): 10 s on 8 vCPUs (AMD EPYC).", "r²SCAN+rVV10 relaxation of a clean slab (64 atoms): 1,357 s on 16 vCPUs (AMD EPYC).", "PBEsol relaxation of a bulk metal in the DFT code (1 atoms): 7 s on 8 vCPUs (AMD EPYC).", "PBEsol relaxation of a clean slab, 2 runs (64 atoms): 146 to 614 s each on 16 vCPUs (Intel Xeon).", "search for sites and paths on the learned potential PET-MAD-S v1.6.0 (65 atoms): 128 s on 8 vCPUs (Intel Xeon).", "PBEsol single points that steer the search in the DFT code, 3 runs (65 atoms): 64 to 336 s each on 16 vCPUs (AMD EPYC, Intel Xeon).", "search for sites and paths on the learned potential PET-OMAD-S v1.0.0, corrected to the DFT points so far, 2 runs (65 atoms): 105 to 213 s each on 8 vCPUs (AMD EPYC).", "PBEsol points that settle a minimum, and its search for lower states, in the DFT code, 2 runs (65 atoms): 214 to 303 s each on 16 vCPUs (AMD EPYC).", "PBEsol points that settle a saddle, and its search for lower states, in the DFT code (65 atoms): 249 s on 16 vCPUs (AMD EPYC).", "PBEsol single point of a clean slab, with the search for lower states, in the DFT code (64 atoms): 325 s on 16 vCPUs (Intel Xeon).", "PBEsol states of a free atom in the DFT code (1 atoms): 16 s on 8 vCPUs (AMD EPYC).", "PBEsol single points for the adatom's vibrations in the DFT code, 2 runs (65 atoms): 173 to 867 s each on 16 vCPUs (AMD EPYC, Intel Xeon).", "r²SCAN+rVV10 single point of a clean slab, with the search for lower states, in the DFT code (64 atoms): 622 s on 16 vCPUs (Intel Xeon).", "r²SCAN+rVV10 states of a free atom in the DFT code (1 atoms): 323 s on 8 vCPUs (AMD EPYC).", "r²SCAN+rVV10 points that settle a minimum, and its search for lower states, in the DFT code, 2 runs (65 atoms): 1,242 to 1,524 s each on 16 vCPUs (AMD EPYC, Intel Xeon).", "r²SCAN+rVV10 points that settle a saddle, and its search for lower states, in the DFT code (65 atoms): 1,273 s on 16 vCPUs (Intel Xeon).", "RPBE relaxation of a bulk metal in the DFT code (1 atoms): 8 s on 8 vCPUs (AMD EPYC).", "RPBE relaxation of a clean slab, 2 runs (64 atoms): 55 to 2,091 s each on 16 vCPUs (AMD EPYC, Intel Xeon).", "RPBE single point of a clean slab, with the search for lower states, in the DFT code (64 atoms): 738 s on 16 vCPUs (AMD EPYC).", "RPBE states of a free atom in the DFT code (1 atoms): 24 s on 8 vCPUs (AMD EPYC).", "RPBE points that settle a minimum, and its search for lower states, in the DFT code, 2 runs (65 atoms): 247 to 618 s each on 16 vCPUs (AMD EPYC, Intel Xeon).", "RPBE points that settle a saddle, and its search for lower states, in the DFT code (65 atoms): 1,203 s on 16 vCPUs (Intel Xeon)."]}